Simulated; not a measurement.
{"formula": "Zr4ZnSi", "space_group": "P4/mcc", "property": "relaxed structure and formation energy", "method": {"name": "r²SCAN", "program": "dft", "known_error": "On alloys and other crystals with few anions or none in our tests, it missed measured formation enthalpies by 0.05 eV per atom and volumes by 1.5% on average. Its competing phases and elements may have used any of our builds. Put on one zero, their energies agreed within 0.13 meV per atom in nine of ten, but about one magnetic run in fifty ended in another state."}, "notes": ["A learned potential took the relaxation's first steps, and DFT finished it. No distortion of lower symmetry was looked for, except any that an order of spins or orbitals brings, so the crystal may be unstable against one.", "The hull is built from a list of measured and predicted phases of these elements, in the same method. Most of those were relaxed by a learned potential and then loosely by DFT, which in a few left the potential's cell as it was.", "In our tests the cohesive energies of 22 transition metals missed by 0.4 eV per atom on average, and a compound carries its elements' errors in proportion.", "The states at the Fermi level are averaged over about 0.1 eV.", "The formation energy is relative to ω-Zr (lower in r²SCAN than its usual form), hcp Zn and diamond Si.", "Our list of phases has no other structure of this formula, so none was compared."], "structure": {"cell": {"a": 6.696, "c": 5.284}, "sites": [["Zr", "8m", 0.1583, 0.3504, 0], ["Zn", "2a", 0, 0, 0.25], ["Si", "2c", 0.5, 0.5, 0.25]], "relaxed_in": "r²SCAN", "before_relaxation": {"source": "a calculated one from the Alexandria database", "space_group": "P4/mcc", "cell": {"a": 6.712, "c": 5.3}, "sites": [["Zr", "8m", 0.1587, 0.3504, 0], ["Zn", "2a", 0, 0, 0.25], ["Si", "2c", 0.5, 0.5, 0.25]]}}, "values": {"formation_energy_eV_per_atom": -0.498, "energy_above_hull_meV_per_atom": 23, "cohesive_energy_eV_per_atom": 5.31, "band_gap_eV": 0.0, "states_at_fermi_level_per_eV_per_atom": 0.97, "unenhanced_sommerfeld_coefficient_mJ_per_K2_per_mol_of_atoms": 2.28, "density_g_per_cm3": 6.42, "volume_Å3_per_atom": 19.75, "magnetic_order": "none", "dimensions_of_bonding": 3, "is_polar": false, "nearest_neighbours_Å": {"Si–Si": 2.64, "Zn–Zn": 2.64, "Zr–Si": 2.83}, "neighbours": {"Zr": "2 Si at 2.83 Å, 2 Zn at 2.89 Å and 11 Zr at 2.92 to 3.64 Å", "Zn": "2 Zn at 2.64 Å and 8 Zr at 2.89 Å", "Si": "2 Si at 2.64 Å and 8 Zr at 2.83 Å"}, "lowest_mixture_of_other_formulas": [{"formula": "Zr2Si", "space_group": "I4/mcm", "share_of_atoms": 0.5, "formation_energy_eV_per_atom": -0.827, "structure_is_from": "the Materials Project"}, {"formula": "ZrZn", "space_group": "Pm-3m", "share_of_atoms": 0.333, "formation_energy_eV_per_atom": -0.322, "structure_is_from": "the Materials Project"}, {"formula": "Zr", "share_of_atoms": 0.167}], "energy_above_that_mixture_meV_per_atom": 23}, "notes_on_the_results": {"notes": ["The relaxed crystal is itself among the listed phases, one from Alexandria.", "No lower state came from starting with parallel or opposed spins."]}, "run_times": {"relaxation_and_ground_state": ["The learned potential PET-MAD, first guess at the structure, which DFT may not use (12 atoms): 16 s on 4 vCPUs (AMD EPYC).", "r²SCAN single point, 17 runs: from 7 s (12 atoms, 128 k-points, light settings) to 43 s (12 atoms, 128 k-points, spin-polarised, light settings) on 4 vCPUs, summing to 5.6 min.", "r²SCAN single point (24 atoms, 64 k-points, spin-polarised, light settings): 8 s on 16 vCPUs (AMD EPYC).", "r²SCAN relaxation, 2 runs (12 atoms): 8 s (360 k-points, 4 steps) and 13 s (160 k-points, 5 steps) on 16 vCPUs (AMD EPYC).", "r²SCAN single point with band energies (12 atoms, 180 k-points, bands at 118 k-points): 32 s on 4 vCPUs (Intel Xeon Platinum 8375C).", "Together these used 33 vCPU-minutes."]}}